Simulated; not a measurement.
{"formula": "Ru2I3Br3", "space_group": "Pm", "property": "magnetic ground state among collinear orders", "method": {"name": "r²SCAN+rVV10", "program": "dft", "known_error": "On oxides and halides that come out as metals without a U in our tests, it told rightly whether a magnet has a net moment or is an antiferromagnet in 25 of 44, and gave moments to 32 of 38 that have no magnetic order. Its competing phases and elements may have used any of our builds. Put on one zero, their energies agreed within 0.13 meV per atom in nine of ten, but about one magnetic run in fifty ended in another state."}, "notes": ["The values leave out spin–orbit coupling."], "caution": "Some of these results are doubtful; see the notes after them.", "values": {"magnetic_order": "none", "kind_of_order_is_decided_in_this_method": true, "net_moment_μB_per_formula_unit": 0.0}, "structure": {"cell": {"a": 6.656, "b": 6.01, "c": 6.795, "beta": 118.68}, "sites": [["Ru", "2c", 0, 0.2755, 0], ["I", "1a", 0.0133, 0, 0.6938], ["I", "1a", 0.3177, 0, 0.3097], ["I", "1b", 0.6612, 0.5, 0.675], ["Br", "1a", 0.7128, 0, 0.0067], ["Br", "1b", 0.3099, 0.5, 0.9981], ["Br", "1b", 0.9828, 0.5, 0.3014]], "relaxed_in": "r²SCAN+rVV10", "starting_structure": "a calculated one from the Open Quantum Materials Database"}, "ground_state": {"method": "r²SCAN+rVV10", "program": "dft", "energy_above_hull_meV_per_atom": 6}, "notes_on_the_results": {"notes": ["No lower state came from starting with parallel or opposed spins. The first, coarse run had moments, which died in the relaxation.", "The ground state's bands, in r²SCAN+rVV10, touch or overlap only slightly, and that functional can close a real gap.", "Spin–orbit coupling takes the ground state's density of states at the Fermi level from 0.18 to 0.00 per eV per atom."]}}